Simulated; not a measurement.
{"formula": "VRh2Pd", "space_group": "P4/mmm", "property": "optical response and colour of a metal", "method": {"name": "r²SCAN", "program": "dft", "known_error": "In our tests on 21 metals, its reflectance near 633 nm missed the measured one by 4 percentage points in the median, but by 19 to 28 in copper, TiN and AuAl₂, and in an earlier test by 38 in VN."}, "notes": ["The spectrum is that of independent particles, without local fields or spin–orbit coupling. The free electrons' damping isn't calculated, but taken as 0.1 eV. The transitions between bands are smeared by 0.1 eV, and their lifetimes, which would smooth peaks and dips, are left out.", "A reflectance is a flat surface's at normal incidence, and the colour is that of its mirror reflection in daylight. They and ε are means over polarisations. The film is free-standing and has that mean ε, and the sunlight is AM1.5G. The sphere is far smaller than the wavelength, and a value for a range is a mean over photon energy.", "These are the figures of the magnetic order that is given, and can change much with that order. The plasma energy and colour can be far off if the moments are false.", "The lowest plasmon is taken as the first energy at which ε₁ rises through zero with an ε₂ under 2, or under 5 if that zero is sharp. The strongest peak of energy loss can lie far higher. Over 8 eV ε₁ often grazes zero, so the plasmon can be many eV wide, and another zero could have counted. Its energy hasn't been tested against measurement.", "The remaining notes are on the crystal's structure and ground state.", "r²SCAN can give a metal moments that are too large, or that the real one lacks, and can choose the wrong order."], "structure": {"cell": {"a": 3.849, "c": 3.716}, "sites": [["V", "1a", 0, 0, 0], ["Rh", "2e", 0, 0.5, 0.5], ["Pd", "1c", 0.5, 0.5, 0]], "relaxed_in": "r²SCAN", "starting_structure": "a calculated one from the Alexandria database"}, "values": {"unscreened_plasma_energy_of_free_electrons_eV": 4.97, "least_unscreened_plasma_energy_over_polarisations_eV": 4.84, "polarisation_of_plasmon_and_onset": "none, as they are those of the mean ε", "lowest_plasmon_eV": 9.23, "interband_onset_eV": null, "reflectance_percent": {"450 nm": 71, "550 nm": 71, "633 nm": 71, "650 nm": 71}, "permittivity_at_633_nm": {"ε1": -14, "ε2": 44}, "interband_ε2": {"0.5 eV": 79, "0.75 eV": 65, "1 eV": 72, "1.25 eV": 70, "1.5 eV": 64, "2 eV": 42, "3 eV": 22, "5 eV": 5.6}, "plasmonic_quality_−ε1/ε2_at_633_nm": 0.31, "colour_CIELAB": {"L*": 88, "a*": -1, "b*": 0, "C*": 1}, "sunlight_absorbed_by_an_opaque_piece_percent": 28, "daylight_through_a_10_nm_film_percent": 9, "width_of_hyperbolic_range_eV": 0.0, "absorption_of_a_small_sphere_in_water_um2_per_um3": {"400 to 700 nm": 7.2, "700 to 1350 nm": 2.2}, "mean_interband_ε2_from_800_to_2500_nm": 70}, "ground_state": {"method": "r²SCAN", "program": "dft", "energy_above_hull_meV_per_atom": 76, "magnetic_order": "antiferromagnetic"}, "notes_on_the_results": {"notes": ["The free electrons' plasma energy is 4.97 eV (4.8 across c and 5.2 along c). The mean ε₁ first rises through zero at 0.78 eV, but with an ε₂ of 70 that is too damped to count as a plasmon. The lowest zero that is sharp, or has little loss, is the plasmon at 9.23 eV.", "The mean ε₂ of the transitions between bands is already over 1 at 0.3 eV, the lowest energy that is looked at, so no onset is given. A clear window, in which it stays under 1 just above the plasmon, is looked for only where the plasmon lies under 5 eV.", "The absorption of a small sphere of it in water has no strong, clear peak between 0.5 and 5 eV, but rises to 76 μm² per μm³ by 5 eV. The sphere's plasmon needs ε₁ near −3.5 and a small ε₂.", "From 0.78 eV to 1.09 eV, ε₁ is negative for one polarisation and positive for another, and that is the widest of several such stretches. But to count as hyperbolic it has to be larger in size than ε₂ in both, and no such range is 0.05 eV wide. Within that stretch it comes nearest at 0.92 eV, where ε is 18 + 71i across c and −3.6 + 73i along c."]}, "run_times": {"this_property": ["r²SCAN single point with independent-particle optics (8 atoms, 2,025 k-points, 143 bands, k·p interpolation between the k-points, spin-polarised): 2.2 min on 16 vCPUs (AMD EPYC)."]}}